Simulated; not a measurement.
{"formula": "Ag2Cu(SeO3)2", "space_group": "C2/m", "property": "effective masses", "method": {"name": "r²SCAN+rVV10 without spin–orbit coupling or phonons, as the bare bands' conductivity masses, averaged over each edge's carriers at 300 K", "program": "The DFT code and BoltzTraP2 26.3.1", "known_error": "We have no test on magnets or on bands as narrow as its electrons' and holes', whose masses depend strongly on the functional, and whose real carriers often hop as small polarons."}, "notes": ["A carrier's mass is the harmonic mean over directions.", "The distance to the next band is the least at one k-point, among the states within 0.1 eV of the edge.", "The moments are held in their order, which a real crystal may have lost at 300 K. Another order, even of nearly the same energy, can halve or double a heavy mass.", "Values are capped at 50 mₑ. A heavier mass is only rough, and the interpolation's noise can make it far too light.", "The remaining notes are on the crystal's structure and ground state.", "r²SCAN binds monovalent Cu in oxides too weakly against divalent Cu and the metal, by about 0.1 eV for each Cu atom in our test against measurement. So it makes Cu₂O unstable against CuO and Cu, though the real one is stable.", "Without a U, the gap in r²SCAN+rVV10 of a compound with moments on an open d shell can be several times too narrow.", "r²SCAN+rVV10 can choose the wrong magnetic order, or give one to a crystal that really has none."], "caution": "Some of these results are doubtful; see the notes after them.", "structure": {"cell": {"a": 11.188, "b": 5.22, "c": 7.699, "beta": 133.9}, "sites": [["Ag", "4i", 0.3908, 0, 0.2327], ["Cu", "2a", 0, 0, 0], ["Se", "4i", 0.251, 0, 0.6817], ["O", "4i", 0.3524, 0, 0.5961], ["O", "8j", 0.1682, 0.2504, 0.1139]], "relaxed_in": "r²SCAN+rVV10", "starting_structure": "a calculated one from the Alexandria database"}, "values": {"electron_mass_mₑ": 10, "electron_masses_by_direction_mₑ": {"along b": 3.9, "at 3° from the normal to the ab plane": 29, "at 3° from a": "over 50"}, "electron_density_of_states_mass_mₑ": 13, "effective_density_of_conduction_states_at_300_K_per_cm3": 1.1e+21, "distance_to_the_next_conduction_band_of_its_spin_eV": 1.59, "hole_mass_mₑ": 6.6, "hole_masses_by_direction_mₑ": {"along b": 2.4, "at 18° from a": 37, "at 18° from the normal to the ab plane": "over 50"}, "hole_density_of_states_mass_mₑ": 8.8, "effective_density_of_valence_states_at_300_K_per_cm3": 6.6e+20, "distance_to_the_next_valence_band_of_its_spin_eV": 0.2}, "ground_state": {"method": "r²SCAN+rVV10", "program": "dft", "energy_above_hull_meV_per_atom": 59, "magnetic_order": "antiferromagnetic", "kind_of_order_is_decided_in_this_method": false}, "notes_on_the_results": {"notes": ["Electrons: 3.86 mₑ along b, 29.2 at 3° from the normal to the ab plane and 1400 at 3° from a, with a harmonic mean of 10.2. Their density-of-states mass, with all bands and valleys, is 12.5 mₑ. At the edge's own wavevector, the next band of its spin lies 1.97 eV higher. Among the states within 0.1 eV of the edge, that vertical distance falls to about 1.59 eV.", "Holes: 2.42 mₑ along b, 37.2 at 18° from a and 55 at 18° from the normal to the ab plane, with a harmonic mean of 6.55. Their density-of-states mass, with all bands and valleys, is 8.83 mₑ. At the edge's own wavevector, the next band of its spin lies 0.32 eV lower. Among the states within 0.1 eV of the edge, that vertical distance falls to about 0.20 eV.", "The gap of these bands, 1.11 eV, is well under HSE06's, 2.81, but HSE06 can overstate the gaps of such compounds, so either may be the nearer.", "The magnetic cell is twice as large as the crystal's primitive cell. That folds the bands, so the next band can be the same one, brought from another wavevector.", "The remaining notes are on the crystal's structure and ground state.", "The crystal's strongest bonds, judged by their lengths, formed layers before its relaxation, and now form a three-dimensional network.", "The magnetic order is undecided, since the lowest states are too close to rank with confidence.", "The gap depends on the order: in r²SCAN+rVV10 and on the same k-points, another state, with a net moment of 1.0 μB per formula unit, has a gap that is 0.07 eV narrower."]}, "run_times": {"this_property": ["r²SCAN+rVV10 single point with band energies, 5 runs (22 atoms, 128 k-points, spin-polarised): from 13 s (bands at 1 k-point) to 70 s (bands at 320 k-points) on 16 vCPUs (AMD EPYC), summing to 3.7 min.", "BoltzTraP2, band interpolation and Boltzmann transport (22 atoms, 12 bands, 299 irreducible k-points): 5 s on 4 vCPUs (AMD EPYC).", "Together these used 60 vCPU-minutes."]}}